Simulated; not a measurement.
{"formula": "Fe4Ir2AlSi", "space_group": "P-4m2", "property": "optical response and colour of a metal", "method": {"name": "r²SCAN", "program": "dft", "known_error": "In our tests on 21 metals, its reflectance near 633 nm missed the measured one by 4 percentage points in the median, but by 19 to 28 in copper, TiN and AuAl₂, and in an earlier test by 38 in VN."}, "notes": ["The spectrum is that of independent particles, without local fields or spin–orbit coupling. The free electrons' damping isn't calculated, but taken as 0.1 eV. The transitions between bands are smeared by 0.1 eV, and their lifetimes, which would smooth peaks and dips, are left out.", "A reflectance is a flat surface's at normal incidence, and the colour is that of its mirror reflection in daylight. They and ε are means over polarisations. The film is free-standing and has that mean ε, and the sunlight is AM1.5G. The sphere is far smaller than the wavelength, and a value for a range is a mean over photon energy. The dip is the lowest clear local minimum from 390 to 750 nm, and its place is only rough.", "These are the figures of the magnetic order that is given, and can change much with that order. The plasma energy and colour can be far off if the moments are false.", "The lowest plasmon is taken as the first energy at which ε₁ rises through zero with an ε₂ under 2, or under 5 if that zero is sharp. The strongest peak of energy loss can lie far higher. Over 8 eV ε₁ often grazes zero, so the plasmon can be many eV wide, and another zero could have counted. Its energy hasn't been tested against measurement.", "The remaining notes are on the crystal's structure and ground state.", "r²SCAN puts the magnetic metals Cr, Fe and Co too low in energy beside many of their compounds, so one that has been made can seem unstable, most of all where that element is among its competing phases.", "r²SCAN can give a metal moments that are too large, or that the real one lacks, and can choose the wrong order."], "values": {"unscreened_plasma_energy_of_free_electrons_eV": 4.81, "polarisation_of_plasmon_and_onset": "none, as they are those of the mean ε", "lowest_plasmon_eV": 20.6, "interband_onset_eV": null, "reflectance_percent": {"450 nm": 48, "550 nm": 61, "633 nm": 62, "650 nm": 61}, "permittivity_at_633_nm": {"ε1": -0.72, "ε2": 34}, "dip_in_reflectance": {"wavelength_nm": 420, "reflectance_percent": 42}, "interband_ε2": {"0.5 eV": 35, "0.75 eV": 19, "1 eV": 18, "1.25 eV": 21, "1.5 eV": 19, "2 eV": 32, "3 eV": 12, "5 eV": 9.2}, "plasmonic_quality_−ε1/ε2_at_633_nm": 0.02, "colour_CIELAB": {"L*": 82, "a*": -2, "b*": 12, "C*": 12}, "sunlight_absorbed_by_an_opaque_piece_percent": 43, "daylight_through_a_10_nm_film_percent": 19, "width_of_hyperbolic_range_eV": 0.0, "absorption_of_a_small_sphere_in_water_um2_per_um3": {"400 to 700 nm": 15, "700 to 1350 nm": 5.2}, "mean_interband_ε2_from_800_to_2500_nm": 20}, "structure": {"cell": {"a": 4.125, "c": 5.875}, "sites": [["Fe", "1a", 0, 0, 0], ["Fe", "1c", 0.5, 0.5, 0.5], ["Fe", "2g", 0, 0.5, 0.2551], ["Ir", "2g", 0, 0.5, 0.7429], ["Al", "1b", 0.5, 0.5, 0], ["Si", "1d", 0, 0, 0.5]], "relaxed_in": "r²SCAN", "starting_structure": "a calculated one from the Open Quantum Materials Database"}, "ground_state": {"method": "r²SCAN", "program": "dft", "energy_above_hull_meV_per_atom": 54, "magnetic_order": "ferromagnetic"}, "notes_on_the_results": {"notes": ["The free electrons' plasma energy is 4.81 eV (4.8 across c and 4.9 along c). The mean ε₁ first rises through zero at 1.03 eV, but with an ε₂ of 21 that is too damped to count as a plasmon. The lowest zero that is sharp, or has little loss, is the plasmon at 20.60 eV.", "Up to 8 eV, the mean ε₂ of the transitions between bands has local peaks of 35 at 1.9 eV and 18 at 3.3 eV. It is already over 1 at 0.3 eV, the lowest energy that is looked at, so no onset is given. A clear window, in which it stays under 1 just above the plasmon, is looked for only where the plasmon lies under 5 eV.", "Between 0.5 and 5 eV, a small sphere of it in water absorbs with its most prominent peak at 2.80 eV, where its cross-section for each volume is 24 μm² per μm³ and ε is −0.33 + 12i. By 5 eV that cross-section has risen further, to 48. The sphere's plasmon needs ε₁ near −3.5 and a small ε₂.", "From 4.32 eV to 4.40 eV, ε₁ is negative for one polarisation and positive for another. But to count as hyperbolic it has to be larger in size than ε₂ in both, and no such range is 0.05 eV wide. Within that stretch it comes nearest at 4.35 eV, where ε is −0.32 + 8.3i across c and 0.37 + 7.8i along c."]}, "run_times": {"this_property": ["r²SCAN single point with independent-particle optics (8 atoms, 864 k-points, 125 bands, k·p interpolation between the k-points, spin-polarised): 3.8 min on 4 vCPUs (AMD EPYC)."]}}